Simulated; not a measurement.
{"fragment": "N", "formula": "N", "face": "TiN(100)", "about": "Part of a network of reactions for the thermal atomic layer deposition of TiN on itself. The slab was cut from the crystal at rev-vdW-DF2's lattice (a = 4.230 Å), and is 6.4 Å thick, with its lowest 50% of atoms held and N and Ti outermost. In rev-vdW-DF2 it had the lowest surface energy of 6 endings with the film's own formula, of 6 low-index faces that aren't polar, each in its smallest cell. In rev-vdW-DF2's tests of this slab with Cl, CO and an adatom, a finer k-mesh than the energies' moved an energy of adsorption by up to 0.03 eV (1.4%), a wider cell (where the site was the same) by 0.010 eV (0.5%), and more held layers by 0.12 eV (6.2%), where the percentages are of those energies' mean size. Its low work function can bring the program's warning of density in the vacuum, but 7.5 Å more vacuum moved the energies of NH₃, NH₂ and Br by under 0.001 eV (0.1% of their binding). Vibrations are taken on a rigid slab, so by the reduced mass the stretch of a bond to one of its N, other than H's, can be a quarter or more too low.", "method": "Plane-wave PAW DFT. rev-vdW-DF2 made the structures and vibrations, from starts that learned potentials proposed, and r²SCAN+rVV10, optB88-vdW and RPBE are single points on those structures. optB88-vdW is close kin to rev-vdW-DF2, so their agreement shows little, and RPBE has no dispersion, so it binds large fragments too weakly. A star marks what is adsorbed. Each fragment is alone in its cell on a clean face, where a film that grows is crowded and rough. Energies are electronic, with no zero-point energy unless they say so. The slab is Ti48N48, with its lowest 48 atoms held, in a cell of 1.07 nm² by 20 Å, with a dipole correction. Its k-mesh is 2×2 shifted for structures and 3×3 for energies, which are extrapolated from a Gaussian smearing of 0.2 eV. Each energy had a search for lower electronic states. rev-vdW-DF2's also tested for a magnet, and the other methods have spin only where it found one. Free molecules and solids were relaxed in rev-vdW-DF2 too, in cells and meshes of their own, and each method has one cutoff for them and the slab. Atoms count as bonded within 1.22 times the sum of their covalent radii plus 0.1 Å, and hollows of different stacking aren't told apart. Wavenumbers are with the slab held still, so by the reduced mass the stretch of a bond to one of its atoms is too low, by up to about half where that atom is much the lighter.", "search": "The learned potential PET-MAD relaxed 32 starts, which were made by docking it at random sites. Another learned potential relaxed 48 more starts. DFT relaxed 2 of the proposed structures.", "known_errors": ["Against 9 binding energies of H, O and small molecules on Ru, Rh and Ir, derived from measurements, the mean absolute error was 0.33 eV (29% of the mean size) in rev-vdW-DF2, 0.49 (43%) in r²SCAN+rVV10, 0.33 (29%) in optB88-vdW and 0.29 (25%) in RPBE. In rev-vdW-DF2, all of them were too strong. RPBE's error is mostly that of NH₃ and two alkanes, which it binds too weakly or not at all. In rev-vdW-DF2, 7 differences between them of over 0.2 eV (0.61 on average) were 25% off, and 100% had the right sign. So rev-vdW-DF2 missed our pass mark (0.2 eV and 25%, with differences under 50% off and 85% right in sign). Trends between faces are barely tested. No measured case had a halogen, a precursor or a large ligand, or was on Mo or a compound.", "A random 75 early fragments were searched again, about three times as hard and from another seed. In rev-vdW-DF2 that found a state over 0.1 eV lower (3% of a mean formation energy) in 6 of them, by at most 0.8 eV. The larger ones among them had had about 50 to 65 starts on PET-MAD, where later ones have 112."], "formation_energy_eV": {"reaction": "NH3(g) → N* + 1.5 H2(g)", "rev-vdW-DF2": 1.85, "r²SCAN+rVV10": 1.94, "optB88-vdW": 1.8, "RPBE": 2.2, "range": "0.40 eV, 21% of their mean size (0.14 eV without RPBE)", "signs": "agree"}, "in_rev-vdW-DF2": {"bonded": "N to 1 N and 2 Ti", "bonds_to_the_slab_Å": {"N1–N(s)": [1.4], "N1–Ti(s)": [2.03, 2.03]}, "bader_charge_e": -0.76, "work_function_eV": {"clean": 3.18, "with_it": 3.51}, "d_band_centre_of_the_bonded_atoms_when_clean_eV": 0.8, "largest_move_of_a_slab_atom_Å": 0.13, "wavenumbers_cm-1": "377 407 685", "poses_and_their_eV_above_it_on_the_structures_mesh": [["N to 1 N and 2 Ti", 0.0], ["N to 2 Ti", 0.47]], "structure_Å": "N1 0.00 0.00 1.12; Ti(s) 0.21 1.65 -0.05; Ti(s) -1.44 -0.83 -0.05; N(s) 0.74 -0.49 0.03"}, "run_times": ["a search for a fragment's poses with the learned potential PET-MAD (97 atoms): 108 s on 16 vCPUs (Intel Xeon).", "relaxations with a learned potential, and not DFT (97 atoms): 4 s on one shared H100.", "rev-vdW-DF2 relaxation of a slab, 3 runs (96 to 97 atoms): 41 to 72 s each on 16 vCPUs (AMD EPYC, Intel Xeon).", "rev-vdW-DF2 single point on a slab, with a search for lower electronic states, 3 runs (96 to 97 atoms): 25 to 1,019 s each on 16 vCPUs (AMD EPYC, Intel Xeon).", "r²SCAN+rVV10 single point on a slab, with a search for lower electronic states, 2 runs (96 to 97 atoms): 100 to 123 s each on 16 vCPUs (AMD EPYC).", "optB88-vdW single point on a slab, with a search for lower electronic states, 2 runs (96 to 97 atoms): 66 to 89 s each on 16 vCPUs (AMD EPYC, Intel Xeon).", "RPBE single point on a slab, with a search for lower electronic states, 2 runs (96 to 97 atoms): 32 to 140 s each on 16 vCPUs (AMD EPYC, Intel Xeon).", "rev-vdW-DF2 force constants of an adsorbate by finite differences in the DFT code (97 atoms): 221 s on 16 vCPUs (Intel Xeon)."]}